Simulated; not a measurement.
{"material": "amorphous Lu₀.₆Zr₀.₄O₁.₀₃N₀.₄₄ on GaN", "family": "amorphous insulators on GaN and silicon carbide", "design": {"channel": "GaN", "host": "Lu", "guest": "Zr", "share": 0.4, "nitrogen": 0.3}, "what": "one cell of amorphous Lu₀.₆Zr₀.₄O₁.₀₃N₀.₄₄", "formula": "Lu24Zr16N18O41", "method": "Quenched from the melt with the learned potential PET-MAD, which also gave the vibrations, and relaxed with its cell in r²SCAN (our DFT code). The gap with vibrations is from one snapshot, so its difference from the gap at rest is noisy. A gap is at Γ. It passes over one filled level for every 20 anions, and up to as many empty ones that are spread over fewer than ten atoms. The optical permittivity is from r²SCAN in VASP.", "check_against_measurements": {"summary": "Barriers for holes were compared with 18 photoemission values from three groups, mostly of simple oxides on GaN. A change of insulator within one group's values was 0.63 eV off, against 1.03 eV for predicting no change, but among the metal oxides alone it was hardly better than predicting no change. Barriers for electrons failed the same check (1.6 eV off, no better than no change), and oxynitrides, the interface's own dipole and the other properties are unchecked.", "properties": {"barrier for holes": {"bar": "missed, with an error in a change of 0.63 eV, where 0.5 was allowed and predicting no change gives 1.03", "least_change_taken_as_resolved": "0.65 eV"}}, "failed": {"barrier for electrons": "an error in a change of 1.63 eV, against a bar of 0.50 and 1.60 for predicting no change"}}, "known_limit": "Against 12 measured cases on GaN and SiC, ten of this method's conduction edges were within about 0.8 eV, as often high as low. MgO's was about 3 eV too low, and that of an oxide of Al and Ti 1.5 eV too high. So a change in the barrier for electrons between insulators was no better than predicting none.", "caveats": ["By our own rule, a cell is partly crystallised if its cations' strongest Bragg peak is over half a perfect crystal's. Glassy ones have 0.15 to 0.4 of it, and some lie between.", "The hybrid's gaps of these glasses can miss those of real films by about 2 eV either way. Silica's is 9.9 eV against a measured 8.9 (Afanas'ev and Stesmans, 2000), and MgO's barriers on GaN are 2.3 eV for holes and 0.1 for electrons, against a measured 1.2 and 2.8 (Supardan and colleagues, 2019)."], "quench_ps": 14.1, "partly_crystallised": false, "density_g_cm3": 7.531, "optical_permittivity_zz": 4.641, "gap_ev": {"r2scan": 2.975, "hse06": 3.77, "dielectric_dependent_pbe0": 4.232, "dielectric_dependent_pbe0_with_vibrations": 4.108}, "cations": {"Lu": {"anions_around": 5.958, "median_bond_angstrom": 2.258}, "Zr": {"anions_around": 5.438, "median_bond_angstrom": 2.118}}, "largest_force_left_ev_angstrom": 0.044, "structure_from_learned_potential": {"lattice_angstrom": [[11.333, 0.0, 0.0], [0.0, 11.333, 0.0], [0.0, 0.0, 11.333]], "sites_fractional": [["Zr", 0.2546, 0.2189, 0.4681], ["Zr", 0.8553, 0.5855, 0.8634], ["N", 0.4801, 0.3584, 0.745], ["Lu", 0.7429, 0.6293, 0.2044], ["Lu", 0.0358, 0.8714, 0.827], ["O", 0.461, 0.9195, 0.7093], ["Zr", 0.6708, 0.1971, 0.2332], ["Lu", 0.8309, 0.7658, 0.6356], ["O", 0.2925, 0.8773, 0.2648], ["O", 0.1925, 0.7696, 0.8401], ["Zr", 0.4498, 0.6227, 0.0105], ["N", 0.2254, 0.5691, 0.3075], ["Zr", 0.3014, 0.5402, 0.4756], ["Lu", 0.3279, 0.7653, 0.7173], ["N", 0.047, 0.8111, 0.3598], ["O", 0.5492, 0.3089, 0.3223], ["O", 0.1572, 0.0422, 0.032], ["Zr", 0.055, 0.6378, 0.334], ["O", 0.5396, 0.6265, 0.1761], ["N", 0.6028, 0.1546, 0.6275], ["Lu", 0.0717, 0.3935, 0.923], ["Lu", 0.3541, 0.9515, 0.4228], ["Zr", 0.2174, 0.419, 0.189], ["N", 0.8557, 0.7713, 0.833], ["O", 0.8968, 0.332, 0.3517], ["N", 0.5812, 0.0595, 0.18], ["N", 0.4169, 0.1253, 0.8814], ["O", 0.0352, 0.5547, 0.4857], ["Lu", 0.2181, 0.1265, 0.8758], ["O", 0.8769, 0.5784, 0.6678], ["Zr", 0.7843, 0.047, 0.8283], ["N", 0.6423, 0.6991, 0.6607], ["Lu", 0.5622, 0.0778, 0.9954], ["O", 0.9919, 0.0391, 0.2248], ["Lu", 0.1364, 0.9167, 0.1725], ["Lu", 0.7154, 0.3609, 0.9884], ["Zr", 0.6989, 0.2877, 0.7088], ["Zr", 0.5959, 0.8261, 0.7853], ["O", 0.818, 0.2244, 0.1202], ["Lu", 0.5256, 0.3017, 0.5092], ["O", 0.0366, 0.2103, 0.8837], ["N", 0.7173, 0.4376, 0.1723], ["Zr", 0.9003, 0.3931, 0.181], ["Lu", 0.0675, 0.5853, 0.6716], ["Lu", 0.6382, 0.9276, 0.2933], ["Lu", 0.8962, 0.9132, 0.3344], ["O", 0.102, 0.0207, 0.731], ["O", 0.0238, 0.7861, 0.6503], ["O", 0.9125, 0.9956, 0.9375], ["O", 0.4503, 0.607, 0.4233], ["O", 0.2086, 0.279, 0.3064], ["N", 0.3067, 0.7078, 0.0737], ["N", 0.3732, 0.4421, 0.1052], ["N", 0.9373, 0.0347, 0.4845], ["O", 0.7721, 0.6554, 0.0163], ["O", 0.2677, 0.5862, 0.6501], ["Lu", 0.0284, 0.1986, 0.6872], ["Lu", 0.014, 0.1756, 0.3663], ["O", 0.6923, 0.1904, 0.8914], ["O", 0.2705, 0.1876, 0.6784], ["Zr", 0.1456, 0.6786, 0.9956], ["O", 0.8923, 0.4353, 0.9876], ["N", 0.8389, 0.1676, 0.6885], ["N", 0.0232, 0.7993, 0.0463], ["O", 0.743, 0.9374, 0.6881], ["Zr", 0.7686, 0.0543, 0.5476], ["Zr", 0.4432, 0.1068, 0.6995], ["O", 0.0357, 0.5837, 0.8632], ["O", 0.2517, 0.3229, 0.8962], ["O", 0.5555, 0.4789, 0.9567], ["O", 0.5016, 0.8329, 0.3711], ["O", 0.5633, 0.2745, 0.08], ["O", 0.4106, 0.1234, 0.493], ["O", 0.1879, 0.0524, 0.4188], ["N", 0.6831, 0.3973, 0.569], ["O", 0.0554, 0.3053, 0.1265], ["O", 0.7204, 0.0868, 0.3702], ["Lu", 0.9898, 0.136, 0.0548], ["Lu", 0.097, 0.9218, 0.5351], ["O", 0.2756, 0.845, 0.5526], ["N", 0.3423, 0.3772, 0.5138], ["O", 0.1266, 0.5139, 0.0679], ["N", 0.6705, 0.9305, 0.9265], ["Lu", 0.573, 0.5324, 0.7569], ["O", 0.735, 0.4494, 0.8158], ["Lu", 0.3708, 0.7104, 0.2588], ["Lu", 0.6056, 0.7057, 0.4752], ["Zr", 0.83, 0.8283, 0.006], ["Lu", 0.2879, 0.3761, 0.7076], ["N", 0.4762, 0.6954, 0.8442], ["O", 0.7717, 0.8309, 0.1967], ["O", 0.9259, 0.5664, 0.233], ["O", 0.7469, 0.6133, 0.3991], ["Lu", 0.4333, 0.3226, 0.9371], ["O", 0.0879, 0.2534, 0.5198], ["O", 0.0897, 0.3964, 0.725], ["Zr", 0.5352, 0.4276, 0.1907], ["Lu", 0.8368, 0.4746, 0.4881], ["O", 0.7456, 0.864, 0.4607]]}, "structure_after_r2scan": {"lattice_angstrom": [[11.829, -0.118, -0.041], [-0.118, 10.819, -0.141], [-0.041, -0.141, 11.318]], "sites_fractional": [["Zr", 0.2527, 0.2032, 0.4662], ["Zr", 0.861, 0.5765, 0.838], ["N", 0.4712, 0.333, 0.7453], ["Lu", 0.7425, 0.634, 0.2207], ["Lu", 0.014, 0.8419, 0.842], ["O", 0.448, 0.9159, 0.6674], ["Zr", 0.6901, 0.1956, 0.2077], ["Lu", 0.8313, 0.7547, 0.5682], ["O", 0.3271, 0.8876, 0.2851], ["O", 0.1924, 0.7941, 0.8699], ["Zr", 0.5071, 0.6631, 0.9838], ["N", 0.2417, 0.5665, 0.2899], ["Zr", 0.2731, 0.538, 0.471], ["Lu", 0.3161, 0.7607, 0.7317], ["N", 0.0024, 0.7894, 0.4202], ["O", 0.5652, 0.295, 0.3062], ["O", 0.1602, 0.0489, 0.0396], ["Zr", 0.0679, 0.6633, 0.3097], ["O", 0.5478, 0.5952, 0.265], ["N", 0.604, 0.1387, 0.6196], ["Lu", 0.0733, 0.4046, 0.9178], ["Lu", 0.3643, 0.9174, 0.4683], ["Zr", 0.2187, 0.4041, 0.1871], ["N", 0.8426, 0.7444, 0.9039], ["O", 0.8874, 0.341, 0.3449], ["N", 0.6532, 0.0273, 0.1347], ["N", 0.4042, 0.1108, 0.8809], ["O", 0.098, 0.5564, 0.4721], ["Lu", 0.2071, 0.1124, 0.8699], ["O", 0.879, 0.556, 0.6409], ["Zr", 0.7912, 0.0546, 0.8161], ["N", 0.6518, 0.6993, 0.6295], ["Lu", 0.5625, 0.0758, 0.9772], ["O", 0.0091, 0.0559, 0.2325], ["Lu", 0.1805, 0.9687, 0.2152], ["Lu", 0.7065, 0.3709, 0.979], ["Zr", 0.6784, 0.2839, 0.702], ["Zr", 0.5914, 0.8385, 0.7319], ["O", 0.8311, 0.2255, 0.1057], ["Lu", 0.518, 0.2813, 0.4835], ["O", 0.0348, 0.2081, 0.8827], ["N", 0.722, 0.4396, 0.1644], ["Zr", 0.8956, 0.4034, 0.1701], ["Lu", 0.0666, 0.5805, 0.6563], ["Lu", 0.6532, 0.9271, 0.2962], ["Lu", 0.9144, 0.9221, 0.3302], ["O", 0.0746, 0.011, 0.742], ["O", 0.9939, 0.7767, 0.6687], ["O", 0.893, 0.9908, 0.9474], ["O", 0.3974, 0.6647, 0.4709], ["O", 0.1898, 0.2554, 0.305], ["N", 0.3669, 0.7077, 0.0671], ["N", 0.3705, 0.3678, 0.1329], ["N", 0.942, 0.0614, 0.4881], ["O", 0.6459, 0.7253, 0.0712], ["O", 0.2576, 0.5755, 0.6682], ["Lu", 0.0183, 0.1998, 0.6827], ["Lu", 0.0132, 0.2036, 0.3683], ["O", 0.6868, 0.194, 0.8763], ["O", 0.2667, 0.1727, 0.6722], ["Zr", 0.1984, 0.698, 0.0294], ["O", 0.8847, 0.4449, 0.9708], ["N", 0.8318, 0.192, 0.6844], ["N", 0.1182, 0.7804, 0.1675], ["O", 0.7743, 0.9318, 0.6745], ["Zr", 0.7766, 0.0631, 0.5355], ["Zr", 0.4379, 0.1274, 0.7022], ["O", 0.0312, 0.6009, 0.8498], ["O", 0.2462, 0.3196, 0.8886], ["O", 0.5374, 0.4797, 0.9922], ["O", 0.5234, 0.8333, 0.3795], ["O", 0.5742, 0.2576, 0.0692], ["O", 0.4067, 0.1132, 0.4936], ["O", 0.1923, 0.023, 0.4236], ["N", 0.6488, 0.41, 0.5631], ["O", 0.0498, 0.3245, 0.1204], ["O", 0.7113, 0.1071, 0.3663], ["Lu", 0.9947, 0.1339, 0.0543], ["Lu", 0.085, 0.9204, 0.5567], ["O", 0.2406, 0.8321, 0.5817], ["N", 0.3459, 0.3721, 0.5031], ["O", 0.1696, 0.5171, 0.0436], ["N", 0.6603, 0.9365, 0.8832], ["Lu", 0.567, 0.5313, 0.7129], ["O", 0.7057, 0.469, 0.8139], ["Lu", 0.3836, 0.708, 0.2603], ["Lu", 0.5776, 0.6669, 0.4546], ["Zr", 0.7602, 0.8599, 0.019], ["Lu", 0.2806, 0.3741, 0.7048], ["N", 0.4877, 0.6988, 0.8084], ["O", 0.7972, 0.8338, 0.2035], ["O", 0.9288, 0.5799, 0.2283], ["O", 0.7567, 0.6233, 0.4108], ["Lu", 0.4164, 0.314, 0.9447], ["O", 0.1018, 0.2574, 0.5252], ["O", 0.087, 0.3924, 0.7237], ["Zr", 0.5274, 0.4212, 0.185], ["Lu", 0.8087, 0.459, 0.4857], ["O", 0.7632, 0.8874, 0.4436]]}, "run_times": ["r²SCAN and HSE06 on the channel's crystal in our DFT code (4 atoms): 11 s on 16 vCPUs (Intel Xeon).", "melt, quench and vibrations of the glass with PET-MAD, 6 runs (99 atoms): 1,496 to 2,060 s each on 4 vCPUs (AMD EPYC).", "r²SCAN relaxation of the glass in our DFT code, 6 runs (99 atoms): 400 to 1,873 s each on 16 vCPUs (Intel Xeon).", "levels of the glass in our DFT code, once with HSE06 and twice with dielectric-dependent PBE0, 6 runs (99 atoms): 741 to 2,128 s each on 16 vCPUs (Intel Xeon).", "melt and quench of the insulator on the channel with PET-MAD, 10 runs (287 atoms): 1,077 to 1,983 s each on 16 vCPUs (AMD EPYC).", "r²SCAN relaxation of the stack in our DFT code, 10 runs (377 atoms): 534 to 1,652 s each on 16 vCPUs (Intel Xeon)."]}